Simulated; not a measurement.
{"formula": "Co2TiGa", "space_group": "Fm-3m", "property": "relaxed structure and ground state", "method": {"name": "r²SCAN0", "program": "dft", "in_general": "The crystal is relaxed with density functional theory in a plane-wave PAW code, using r²SCAN0, a hybrid of r²SCAN with a quarter of exact exchange, with spin. DFT starts from a learned potential's guess (PET-MAD or PET-OMat) where that lies near the starting structure, and from the starting structure too where the guess goes far. A few collinear magnetic orders are tried wherever a moment survives, and the relaxation keeps the starting symmetry unless such an order lowers it. All this is at 0 K, for perfectly ordered crystals, without zero-point energy, spin–orbit coupling, a Hubbard U or long-range dispersion forces. Here r²SCAN relaxes each crystal first and searches its magnetic orders. r²SCAN0 then relaxes it again on a coarser k-mesh, and its energy is corrected to the usual mesh by the change that r²SCAN shows between the two. In HSE06, where we tested it, that leaves an error of about 2 meV per atom in an insulator, and up to 20 in a metal. Where both functionals give a crystal no moments and a gap of over 0.15 eV, and r²SCAN shows that the coarser mesh displaces its structure, that is corrected in the same way.", "caveats": ["In a magnetic alloy or element, r²SCAN0 has several states of the d orbitals, and one of lower symmetry may lie below this one. In our tests in HSE06 one did in four of eight such metals, by 0.04 to 0.21 eV per atom.", "The hcp Co that was compared keeps the crystal's symmetry. In our tests in HSE06, a state of its d orbitals with lower symmetry lay up to 0.11 eV per atom below that, though still above fcc Co."]}, "notes": ["In a magnetic alloy or element, r²SCAN0 has several states of the d orbitals, and one of lower symmetry may lie below this one. In our tests in HSE06 one did in four of eight such metals, by 0.04 to 0.21 eV per atom.", "r²SCAN0 began from r²SCAN's result, and ran on a coarser k-mesh. Its energy is corrected to the usual mesh by the change that r²SCAN shows between the two, which in a metal leaves it uncertain by 5 to 20 meV per atom.", "The hcp Co that was compared keeps the crystal's symmetry. In our tests in HSE06, a state of its d orbitals with lower symmetry lay up to 0.11 eV per atom below that, though still above fcc Co."], "structure": {"cell": {"a": 5.891}, "sites": [["Co", "8c", 0.25, 0.25, 0.25], ["Ti", "4a", 0, 0, 0], ["Ga", "4b", 0.5, 0.5, 0.5]], "relaxed_in": "r²SCAN0", "starting_structure": "a measured one from the Crystallography Open Database", "before_relaxation": {"space_group": "Fm-3m", "cell": {"a": 5.848}, "sites": [["Co", "8c", 0.25, 0.25, 0.25], ["Ti", "4a", 0, 0, 0], ["Ga", "4b", 0.5, 0.5, 0.5]]}}, "values": {"volume_Å3_per_atom": 12.78, "density_g_per_cm3": 7.65, "band_gap_eV": 0.0, "magnetic_order": "antiferromagnetic", "net_spin_moment_μB_per_formula_unit": 0.0, "largest_atomic_spin_moment_μB": 1.76}, "measured": ["Measured at an unlisted temperature: a = 5.848 Å (Ooiwa, Journal of the Physical Society of Japan 54, 1581, 1985; COD 1525031). The relaxed volume is 2.2% larger."], "notes_on_the_results": {"notes": ["Relaxed Co₂TiGa: space group Fm-3m, 4 atoms in the primitive cell, 12.78 Å³ per atom, 7.65 g/cm³", "Neighbours: Co has 4 Ga at 2.55 Å, 4 Ti at 2.55 Å and 6 Co at 2.95 Å. Ti has 8 Co at 2.55 Å and 6 Ga at 2.95 Å. Ga has 8 Co at 2.55 Å and 6 Ti at 2.95 Å.", "Formation energy: −0.595 eV per atom, from hcp Co (space group P6_3/mmc, antiferromagnetic in the lowest state that our search found in r²SCAN0, unlike the real metal), ω-Ti (space group P6/mmm; r²SCAN0 puts this form 25 meV per atom lower than hcp Ti) and α-Ga (space group Cmce).", "Magnetism: antiferromagnetic, with no net moment. Spins are opposed in 1/3 of the Co–Co pairs at 2.95 Å and in 2/3 at 4.17 Å. The spins form alternating (100) layers, 2.9 Å apart. The moments within atomic spheres, whose radii are about 0.4 of each atom's shortest bond and so grow with it, are Co ±1.76 μB. This order is the lowest that a search in r²SCAN found from nine collinear starts. In r²SCAN itself, the best order with opposed spins lies 41 meV per Co below parallel spins.", "This order strains the crystal by up to 1.7%, which is averaged out in the structure above.", "r²SCAN had relaxed the crystal to 12.29 Å³ per atom.", "Band gap (r²SCAN0): none, so it is a metal."]}, "run_times": {"this_calculation": ["r²SCAN single point, 2 runs (4 atoms, spin-polarised): 2 s (6×6×6 k-mesh) and 20 s (9×9×9 k-mesh, light settings) on 4 vCPUs (AMD EPYC).", "r²SCAN relaxation (4 atoms, 9×9×9 k-mesh, spin-polarised, 5 steps): 19 s on 4 vCPUs (Intel Xeon).", "r²SCAN relaxation, 2 runs (spin-polarised): 15 s (4 atoms, 16×16×16 k-mesh, 4 steps) and 16 s (8 atoms, 392 k-points, 6 steps) on 16 vCPUs (AMD EPYC).", "r²SCAN single point, 17 runs: from 3 s (4 atoms, 9×9×9 k-mesh, light settings) to 60 s (8 atoms, 864 k-points, spin-polarised) on 4 vCPUs, summing to 6.1 min.", "r²SCAN0 single point, 6 runs (spin-polarised): from 73 s (4 atoms, 432 k-points) to 8.5 min (8 atoms, 216 k-points) on 16 vCPUs, summing to 20 min.", "r²SCAN0 relaxation, 3 runs (spin-polarised): from 3.2 min (4 atoms, 432 k-points, 5 steps) to 8.5 min (8 atoms, 216 k-points, 5 steps) on 16 vCPUs, summing to 16 min.", "Together these used 10 vCPU-hours."]}}